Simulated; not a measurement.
{"fragment": "cyclo[C(CHCH2)CHCHCHCH]", "formula": "C7H7", "face": "IrSi(011)", "about": "Part of a network of reactions for the thermal atomic layer deposition of IrSi on itself. The slab was cut from the crystal at rev-vdW-DF2's lattice (a = 5.556, b = 3.295, c = 6.265 Å), and is 7.4 Å thick, with its lowest 50% of atoms held and Si outermost. In rev-vdW-DF2 it had the lowest surface energy, by only 1 to 3%, of 38 endings of 9 low-index faces that aren't polar, each in its smallest cell, at chemical potentials midway between those of the film's equilibria with its two neighbouring solids. In rev-vdW-DF2's tests of this slab with Cl, CO and an adatom, a finer k-mesh than the energies' moved an energy of adsorption by up to 0.03 eV (1.6%), and more held layers by 0.07 eV (4.1%), where the percentages are of those energies' mean size.", "method": "Plane-wave PAW DFT. rev-vdW-DF2 made the structures and vibrations, from starts that learned potentials proposed, and r²SCAN+rVV10, optB88-vdW and RPBE are single points on those structures. optB88-vdW is close kin to rev-vdW-DF2, so their agreement shows little, and RPBE has no dispersion, so it binds large fragments too weakly. A star marks what is adsorbed. Each fragment is alone in its cell on a clean face, where a film that grows is crowded and rough. Energies are electronic, with no zero-point energy unless they say so. The slab is Ir48Si48, with its lowest 48 atoms held, in a cell of 1.57 nm² by 22.5 Å, with a dipole correction. Its k-mesh is 2×2 shifted for structures and 2×2 shifted for energies, which are extrapolated from a Gaussian smearing of 0.2 eV. Each energy had a search for lower electronic states. rev-vdW-DF2's also tested for a magnet, and the other methods have spin only where it found one. Free molecules and solids were relaxed in rev-vdW-DF2 too, in cells and meshes of their own, and each method has one cutoff for them and the slab. Atoms count as bonded within 1.22 times the sum of their covalent radii plus 0.1 Å, and hollows of different stacking aren't told apart. Wavenumbers are with the slab held still, so by the reduced mass the stretch of a bond to one of its atoms is too low, by up to about half where that atom is much the lighter.", "search": "The learned potential PET-MAD relaxed 112 starts, which were made by docking it at random sites. It then tried 96 changes to the lowest. Another learned potential relaxed 144 more starts. DFT relaxed 5 of the proposed structures.", "known_errors": ["Against 9 binding energies of H, O and small molecules on Ru, Rh and Ir, derived from measurements, the mean absolute error was 0.33 eV (29% of the mean size) in rev-vdW-DF2, 0.49 (43%) in r²SCAN+rVV10, 0.33 (29%) in optB88-vdW and 0.29 (25%) in RPBE. In rev-vdW-DF2, all of them were too strong. RPBE's error is mostly that of NH₃ and two alkanes, which it binds too weakly or not at all. In rev-vdW-DF2, 7 differences between them of over 0.2 eV (0.61 on average) were 25% off, and 100% had the right sign. So rev-vdW-DF2 missed our pass mark (0.2 eV and 25%, with differences under 50% off and 85% right in sign). Trends between faces are barely tested. No measured case had a halogen, a precursor or a large ligand, or was on Mo or a compound.", "A random 75 early fragments were searched again, about three times as hard and from another seed. In rev-vdW-DF2 that found a state over 0.1 eV lower (3% of a mean formation energy) in 6 of them, by at most 0.8 eV. The larger ones among them had had about 50 to 65 starts on PET-MAD, where later ones have 112."], "first_starts_that_became_something_else_on_PET-MAD": {"cyclo[C(CHCH2)CCHCHCH]* + H*": 1, "cyclo[C(CCH2)CHCHCHCH]* + H*": 1, "[CH2][CH]1[C]2[CH][CH][CH][CH]21*": 1, "cyclo[C(CHCH2)CHCCHCH]* + H*": 1}, "formation_energy_eV": {"reaction": "7 CH4(g) → cyclo[C(CHCH2)CHCHCHCH]* + 10.5 H2(g)", "rev-vdW-DF2": 6.69, "r²SCAN+rVV10": 7.41, "optB88-vdW": 6.76, "RPBE": 9.04, "range": "2.35 eV, 31% of their mean size (0.72 eV without RPBE)", "signs": "agree"}, "in_rev-vdW-DF2": {"bonded": "C to 1 Si (×2); C to 1 Ir (×2)", "bonds_to_the_slab_Å": {"C1–Si(s)": [1.91], "C4–Ir(s)": [2.36], "C11–Si(s)": [1.93], "C13–Ir(s)": [2.22]}, "own_bonds_Å": {"C1–C4": 1.5, "C4–C6": 1.41, "C6–C7": 1.45, "C7–C9": 1.36, "C9–C11": 1.48, "C6–C13": 1.49, "C11–C13": 1.54}, "bader_charge_e": -1.19, "bader_charges_e": {"C1": -0.6, "C4": -0.07, "C6": -0.03, "C7": -0.02, "C9": -0.04, "C11": -0.57, "C13": -0.09}, "work_function_eV": {"clean": 4.95, "with_it": 4.46}, "d_band_centre_of_the_bonded_atoms_when_clean_eV": -2.11, "largest_move_of_a_slab_atom_Å": 0.24, "poses_and_their_eV_above_it_on_the_structures_mesh": [["C to 1 Si (×2); C to 1 Ir (×2)", 0.0], ["C to 1 Si (×2)", 0.02], ["C to 1 Si (×2); C to 1 Ir", 0.07], ["C to 1 Si (×2); C to 1 Ir (×3)", 0.14]], "structure_Å": "C1 0.00 0.00 1.89; H2 1.10 -0.04 1.89; H3 -0.35 0.59 2.75; C4 -0.64 -1.35 1.81; H5 -1.66 -1.37 2.20; C6 -0.01 -2.62 1.80; C7 -0.69 -3.81 2.26; H8 -1.76 -3.86 2.45; C9 0.20 -4.82 2.43; H10 -0.04 -5.82 2.80; C11 1.54 -4.43 1.97; H12 2.40 -4.70 2.59; C13 1.42 -2.95 1.57; H14 2.12 -2.27 2.05; Si(s) -0.49 0.65 0.16; Ir(s) -0.74 -1.76 -0.51; Si(s) 1.71 -5.09 0.16; Ir(s) 1.88 -2.74 -0.60"}, "run_times": ["a search for a fragment's poses with the learned potential PET-MAD (110 atoms): 850 s on 16 vCPUs (Intel Xeon).", "relaxations with a learned potential, and not DFT (110 atoms): 12 s on one shared H100.", "rev-vdW-DF2 relaxation of a slab, 6 runs (96 to 110 atoms): 55 to 306 s each on 16 vCPUs (AMD EPYC, Intel Xeon).", "rev-vdW-DF2 single point on a slab, with a search for lower electronic states, 3 runs (96 to 110 atoms): 24 to 717 s each on 16 vCPUs (AMD EPYC, Intel Xeon).", "r²SCAN+rVV10 single point on a slab, with a search for lower electronic states, 2 runs (96 to 110 atoms): 126 to 307 s each on 16 vCPUs (AMD EPYC, Intel Xeon).", "optB88-vdW single point on a slab, with a search for lower electronic states, 2 runs (96 to 110 atoms): 24 to 45 s each on 16 vCPUs (AMD EPYC).", "RPBE single point on a slab, with a search for lower electronic states, 2 runs (96 to 110 atoms): 22 to 27 s each on 16 vCPUs (AMD EPYC).", "rev-vdW-DF2 force constants of an adsorbate by finite differences in the DFT code, 3 runs (110 atoms): 424 to 1,265 s each on 16 vCPUs (AMD EPYC, Intel Xeon)."]}